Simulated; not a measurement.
{"formula": "Sr2Pd6CuGe", "space_group": "C2/m", "property": "relaxed structure and formation energy", "method": {"name": "r²SCAN", "program": "dft", "known_error": "On alloys and other crystals with few anions or none in our tests, it missed measured formation enthalpies by 0.05 eV per atom and volumes by 1.5% on average. Its competing phases and elements may have used any of our builds. Put on one zero, their energies agreed within 0.13 meV per atom in nine of ten, but about one magnetic run in fifty ended in another state."}, "notes": ["A learned potential took the relaxation's first steps, and DFT finished it. No distortion of lower symmetry was looked for, except any that an order of spins or orbitals brings, so the crystal may be unstable against one.", "The hull is built from a list of measured and predicted phases of these elements, in the same method. Most of those were relaxed by a learned potential and then loosely by DFT, which in a few left the potential's cell as it was.", "In our tests the cohesive energies of 22 transition metals missed by 0.4 eV per atom on average, and a compound carries its elements' errors in proportion.", "The states at the Fermi level are averaged over about 0.1 eV.", "A label such as Pd1 counts that element's sites, in the structure's order.", "The formation energy is relative to fcc Sr (ferromagnetic in r²SCAN, unlike the real metal; the moments lower that metal by about 8 meV per Sr atom), fcc Pd (ferromagnetic in r²SCAN, unlike the real metal; the moments lower that metal by about 10 meV per Pd atom), fcc Cu and diamond Ge.", "Our list of phases has no other structure of this formula, so none was compared."], "structure": {"cell": {"a": 11.968, "b": 5.526, "c": 8.262, "beta": 132.08}, "sites": [["Sr", "4i", 0.2604, 0, 0.7971], ["Pd", "4i", 0.2491, 0, 0.3937], ["Pd", "8j", 0.0057, 0.2462, 0.2638], ["Cu", "2a", 0, 0, 0], ["Ge", "2d", 0, 0.5, 0.5]], "relaxed_in": "r²SCAN", "before_relaxation": {"source": "a calculated one from the Alexandria database", "space_group": "C2/m", "cell": {"a": 12.074, "b": 5.606, "c": 8.347, "beta": 131.99}, "sites": [["Sr", "4i", 0.261, 0, 0.7946], ["Pd", "4i", 0.2494, 0, 0.3955], ["Pd", "8j", 0.0038, 0.2466, 0.2623], ["Cu", "2a", 0, 0, 0], ["Ge", "2d", 0, 0.5, 0.5]]}}, "values": {"formation_energy_eV_per_atom": -0.489, "energy_above_hull_meV_per_atom": 90, "cohesive_energy_eV_per_atom": 4.09, "band_gap_eV": 0.0, "states_at_fermi_level_per_eV_per_atom": 0.34, "unenhanced_sommerfeld_coefficient_mJ_per_K2_per_mol_of_atoms": 0.8, "density_g_per_cm3": 7.78, "volume_Å3_per_atom": 20.28, "magnetic_order": "none", "dimensions_of_bonding": 3, "is_polar": false, "nearest_neighbours_Å": {"Pd–Ge": 2.44, "Pd–Cu": 2.53, "Sr–Pd": 3.15}, "neighbours": {"Sr": "11 Pd at 3.15 to 3.54 Å and 2 Cu at 3.50 Å", "Pd1": "1 Ge at 2.50 Å, 1 Cu at 2.54 Å, 4 Pd (2 at 2.70 and 2 at 2.73 Å) and 3 Sr (2 at 3.15 and 1 at 3.24 Å)", "Pd2": "1 Ge at 2.44 Å, 1 Cu at 2.53 Å, 4 Pd at 2.70 to 2.81 Å and 4 Sr at 3.18 to 3.54 Å", "Cu": "6 Pd (4 at 2.53 and 2 at 2.54 Å) and 4 Sr at 3.50 Å", "Ge": "6 Pd (4 at 2.44 and 2 at 2.50 Å)"}, "shortest_distances_of_other_pairs_Å": {"Sr–Ge": 3.62}, "lowest_mixture_of_other_formulas": [{"formula": "Sr3Pd7Cu2", "space_group": "R-3m", "share_of_atoms": 0.327, "formation_energy_eV_per_atom": -0.534, "structure_is_from": "Alexandria"}, {"formula": "SrPd3Ge", "space_group": "I4_1md", "share_of_atoms": 0.318, "formation_energy_eV_per_atom": -0.696, "structure_is_by_analogy": true}, {"formula": "Sr2Pd6Ge", "space_group": "Fm-3m", "share_of_atoms": 0.245, "formation_energy_eV_per_atom": -0.634, "structure_is_by_analogy": true}, {"formula": "Pd6Cu5Ge", "space_group": "Cmmm", "share_of_atoms": 0.109, "formation_energy_eV_per_atom": -0.249, "structure_is_from": "OQMD"}], "energy_above_that_mixture_meV_per_atom": 90}, "notes_on_the_results": {"notes": ["No lower state came from starting with parallel spins."]}, "run_times": {"relaxation_and_ground_state": ["The learned potential PET-MAD, first guess at the structure, which DFT may not use (10 atoms): 16 s on 4 vCPUs (AMD EPYC).", "r²SCAN single point, 2 runs (10 atoms): 21 s (180 k-points, light settings) and 23 s (45 k-points, spin-polarised) on 4 vCPUs (Intel Xeon).", "r²SCAN single point, 3 runs (10 atoms): from 6 s to 12 s (both of those: 180 k-points, spin-polarised, light settings) on 16 vCPUs, summing to 29 s.", "r²SCAN relaxation (10 atoms, 200 k-points, 4 steps): 19 s on 16 vCPUs (Intel Xeon).", "r²SCAN single point with band energies (10 atoms, 245 k-points, bands at 324 k-points): 15 s on 16 vCPUs (AMD EPYC).", "Together these used 21 vCPU-minutes."]}}